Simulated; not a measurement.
{"formula": "Hf2N2S", "space_group": "P-3m1", "property": "Seebeck coefficient against doping and temperature", "of": {"carriers": "electrons"}, "method": {"name": "Boltzmann equation at a constant relaxation time, on HSE06's bands with spin–orbit coupling, as our own script fitted them to its levels and r²SCAN's", "program": "The DFT code and BoltzTraP2 26.3.1"}, "notes": ["BoltzTraP2 interpolated the bands from 158 k-points that symmetry leaves distinct, and misses further points near the edges by about 1 meV.", "Each mass is that of one parabolic band with as many electrons and the same conductivity or Seebeck coefficient.", "The values without an axis are for grains of all orientations side by side.", "While one sign of carrier conducts, the coefficient depends on how the relaxation time changes with energy, and not on its length. The second set of values has scattering in proportion to the density of states, which in doped crystals missed measurements by more, nearly always falling short, and sometimes had the wrong sign.", "The highest power factor is sought among the dopings of 10¹⁷ to 10²¹ per cm³ that give the coefficient the carriers' own sign, and leave the Fermi level within 0.5 eV of the gap.", "Doping only moves the Fermi level in the static crystal's bands, which is crude at 10²¹ per cm³. Phonon drag and polarons are left out, and whether the crystal can be so doped or so heated isn't calculated.", "The remaining notes are on the crystal's structure and ground state.", "A real form can lie above another if it is made at high pressure or temperature. DFT can also misrank two forms, as r²SCAN puts rutile above anatase, and hcp Co above bcc.", "The gap in r²SCAN is typically 20 to 30% too narrow, by our tests."], "caution": "Some of these results are doubtful; see the notes after them.", "structure": {"cell": {"a": 3.579, "c": 6.418}, "sites": [["Hf", "2d", "1/3", "2/3", 0.2966], ["N", "2d", "1/3", "2/3", 0.6342], ["S", "1a", 0, 0, 0]], "relaxed_in": "r²SCAN", "starting_structure": "a calculated one from the Materials Project"}, "values": {"net_doping_per_cm3": [1e+18, 1e+19, 1e+20, 1e+21], "seebeck_coefficient_microvolt_per_K": {"300 K": [-448, -254, -93, -23], "600 K": [-539, -343, -160, -46], "900 K": [-594, -396, -207, -67]}, "seebeck_coefficient_with_scattering_by_density_of_states_microvolt_per_K": {"300 K": [-399, -209, -64, -10], "600 K": [-490, -294, -119, -21], "900 K": [-542, -345, -159, -32]}, "seebeck_coefficient_by_axis_microvolt_per_K": {"a": {"300 K": [-448, -255, -94, -23], "600 K": [-540, -343, -161, -46], "900 K": [-594, -397, -208, -69]}, "c": {"300 K": [-448, -254, -92, -22], "600 K": [-537, -340, -157, -42], "900 K": [-590, -392, -202, -58]}}, "conductivity_over_relaxation_time_1e18_per_ohm_m_s": {"300 K": [0.066, 0.66, 6.4, 55], "600 K": [0.064, 0.64, 6.3, 55], "900 K": [0.062, 0.62, 6.1, 54]}, "conductivity_over_relaxation_time_by_axis_1e18_per_ohm_m_s": {"a": {"300 K": [0.08, 0.8, 7.8, 68], "600 K": [0.078, 0.78, 7.7, 68], "900 K": [0.076, 0.76, 7.5, 67]}, "c": {"300 K": [0.038, 0.38, 3.7, 30], "600 K": [0.037, 0.37, 3.6, 29], "900 K": [0.035, 0.35, 3.4, 28]}}, "undoped_seebeck_coefficient_microvolt_per_K": {"900 K": -126}, "undoped_seebeck_coefficient_with_scattering_by_density_of_states_microvolt_per_K": {"900 K": 168}, "undoped_seebeck_coefficient_by_axis_microvolt_per_K": {"a": {"900 K": -364}, "c": {"900 K": 391}}, "undoped_conductivity_over_relaxation_time_1e18_per_ohm_m_s": {"900 K": 8e-05}, "undoped_conductivity_over_relaxation_time_by_axis_1e18_per_ohm_m_s": {"a": {"900 K": 8.2e-05}, "c": {"900 K": 7.6e-05}}, "undoped_carriers_of_each_sign_per_cm3": {"900 K": 710000000000000.0}, "fermi_level_above_the_conduction_band_bottom_eV": {"300 K": [-0.07, -0.01, 0.1, 0.46], "600 K": [-0.2, -0.07, 0.08, 0.46], "900 K": [-0.34, -0.16, 0.05, 0.45]}, "conductivity_mass_in_electron_masses": {"300 K": [0.43, 0.43, 0.44, 0.51], "600 K": [0.44, 0.44, 0.45, 0.51], "900 K": [0.45, 0.45, 0.46, 0.52]}, "seebeck_mass_in_electron_masses": {"300 K": [0.7, 0.7, 0.72, 0.77], "600 K": [0.71, 0.71, 0.72, 0.77], "900 K": [0.72, 0.72, 0.73, 0.76]}, "highest_power_factor_over_relaxation_time_1e10_W_per_m_K2_s": {"300 K": 5.9, "600 K": 16, "900 K": 30}, "doping_at_that_power_factor_per_cm3": {"300 K": 5e+19, "600 K": 2e+20, "900 K": 3e+20}, "seebeck_coefficient_at_that_power_factor_microvolt_per_K": {"300 K": -132, "600 K": -132, "900 K": -133}, "gap_of_these_bands_eV": 1.76}, "ground_state": {"method": "r²SCAN", "program": "dft", "energy_above_hull_meV_per_atom": 15, "magnetic_order": "none"}, "notes_on_the_results": {"notes": ["The bands are r²SCAN's, corrected by a fit to HSE06's own levels at 58 k-points. Near the edges the fit misses a point that is left out of it by about 1 meV, on average.", "The bands have a gap of 1.76 eV, against a gap of 1.20 eV in r²SCAN with spin–orbit coupling.", "Within 0.3 eV of their bottom, the conduction bands have minima at K (2 valleys). Valleys with a barrier of under 15 meV between them count as one.", "The undoped values hang on the gap, and the coefficient above all on the assumption that electrons and holes have the same relaxation time. At 900 K the two sets disagree even in its sign, so the bands alone don't settle it. At 900 K they hold only for a perfect crystal, since a real one's defects can outnumber so few carriers. At 900 K the coefficient can be tens of μV/K off, since the sums count no state over 18 kT from the Fermi level. At 300 and 600 K the gap is too wide for the sums to give them.", "The remaining notes are on the crystal's structure and ground state.", "The crystal lies 15 meV per atom above another structure of this formula, one built by analogy with a form of Zr₂N₂S, in space group P6_3/mmc."], "on_the_method": {"known_error": "In our only tests with gaps over 1 eV in r²SCAN, on three oxides and TiCoSb, whose gaps reach 2.2 eV, it fell short of all 14 measured coefficients, typically by a third."}}, "run_times": {"this_property": ["r²SCAN+SOC single point with band energies, 3 runs (5 atoms, 196 k-points): from 11 s (bands at 13 k-points) to 18 s (bands at 76 k-points) on 4 vCPUs (AMD EPYC), summing to 44 s.", "r²SCAN+SOC single point with band energies (5 atoms, 196 k-points, bands at 82 k-points): 8 s on 16 vCPUs (AMD EPYC).", "Gaussian-process model of a hybrid's correction to the bands, 3 runs: 2 s each on 4 vCPUs (AMD EPYC), summing to 6 s.", "HSE06+SOC single point with band energies, 2 runs (5 atoms, 81 k-points, light settings): 45 s (bands at 20 k-points) and 47 s (bands at 25 k-points) on 16 vCPUs (AMD EPYC).", "BoltzTraP2, band interpolation and Boltzmann transport (5 atoms, 4 bands, 158 irreducible k-points): 6 s on 4 vCPUs (Intel Xeon).", "BoltzTraP2, band interpolation and search for valleys (5 atoms, 4 bands, 158 irreducible k-points): 6 s on 4 vCPUs (AMD EPYC).", "Together these used 31 vCPU-minutes."]}}